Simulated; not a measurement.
{"formula": "TlClO4", "space_group": "Pnma", "property": "Seebeck coefficient against doping and temperature", "of": {"carriers": "electrons"}, "method": {"name": "Boltzmann equation at a constant relaxation time, on HSE06's bands with spin–orbit coupling, as our own script fitted them to its levels and r²SCAN's", "program": "The DFT code and BoltzTraP2 26.3.1", "known_error": "In our only tests with gaps over 1 eV in r²SCAN, on three oxides and TiCoSb, whose gaps reach 2.2 eV, it fell short of all 14 measured coefficients, typically by a third. Our checks add no k-points between the lines that a note describes, so a value can occasionally be off by several times what they show, above all where many bands cross near an edge, as in a supercell."}, "notes": ["Each mass is that of one parabolic band with as many electrons and the same conductivity or Seebeck coefficient.", "The values without an axis are for grains of all orientations side by side.", "While one sign of carrier conducts, the coefficient depends on how the relaxation time changes with energy, and not on its length. The second set of values has scattering in proportion to the density of states, which in doped crystals missed measurements by more, nearly always falling short, and sometimes had the wrong sign.", "Doping only moves the Fermi level in the static crystal's bands, which is crude at 10²¹ per cm³. Phonon drag and polarons are left out, and whether the crystal can be so doped or so heated isn't calculated.", "The remaining notes are on the crystal's structure and ground state.", "The gap in r²SCAN is typically 20 to 30% too narrow, by our tests.", "With spin–orbit coupling a gap in r²SCAN is usually too narrow, so it needn't be nearer the real one than the gap without."], "caution": "The crystal's structure or ground state is in some doubt; see the notes after the results.", "structure": {"cell": {"a": 9.28, "b": 5.77, "c": 7.476}, "sites": [["Tl", "4c", 0.1782, 0.25, 0.1673], ["Cl", "4c", 0.0723, 0.25, 0.6901], ["O", "4c", 0.192, 0.25, 0.5652], ["O", "4c", 0.4369, 0.25, 0.9041], ["O", "8d", 0.0822, 0.045, 0.8035]], "relaxed_in": "r²SCAN", "starting_structure": "a calculated one from the Materials Cloud three-dimensional crystals database, as copied in the data set Massive Atomic Diversity"}, "values": {"net_doping_per_cm3": [1e+18, 1e+19, 1e+20, 1e+21], "seebeck_coefficient_microvolt_per_K": {"300 K": [-541, -345, -170, -64], "600 K": [-658, -460, -270, -108], "900 K": [-715, -517, -321, -138]}, "seebeck_coefficient_with_scattering_by_density_of_states_microvolt_per_K": {"300 K": [-478, -282, -103, -22], "600 K": [-573, -375, -185, -44], "900 K": [-634, -436, -242, -72]}, "seebeck_coefficient_by_axis_microvolt_per_K": {"a": {"300 K": [-539, -343, -167, -64], "600 K": [-655, -458, -268, -110], "900 K": [-715, -517, -322, -142]}, "b": {"300 K": [-546, -350, -177, -67], "600 K": [-664, -466, -275, -101], "900 K": [-712, -514, -317, -127]}, "c": {"300 K": [-540, -344, -168, -61], "600 K": [-656, -458, -268, -111], "900 K": [-717, -519, -324, -144]}}, "conductivity_over_relaxation_time_1e18_per_ohm_m_s": {"300 K": [0.032, 0.31, 3.0, 26], "600 K": [0.028, 0.28, 2.7, 22], "900 K": [0.023, 0.23, 2.2, 19]}, "conductivity_over_relaxation_time_by_axis_1e18_per_ohm_m_s": {"a": {"300 K": [0.03, 0.3, 2.9, 23], "600 K": [0.026, 0.26, 2.5, 20], "900 K": [0.021, 0.21, 2.0, 17]}, "b": {"300 K": [0.027, 0.27, 2.7, 26], "600 K": [0.025, 0.25, 2.5, 21], "900 K": [0.021, 0.21, 2.0, 17]}, "c": {"300 K": [0.037, 0.37, 3.6, 28], "600 K": [0.032, 0.32, 3.1, 25], "900 K": [0.026, 0.26, 2.6, 22]}}, "fermi_level_above_the_conduction_band_bottom_eV": {"300 K": [-0.1, -0.03, 0.04, 0.19], "600 K": [-0.26, -0.14, -0.01, 0.17], "900 K": [-0.45, -0.27, -0.09, 0.13]}, "conductivity_mass_in_electron_masses": {"300 K": [0.89, 0.9, 0.93, 1.1], "600 K": [1.0, 1.0, 1.0, 1.3], "900 K": [1.2, 1.2, 1.3, 1.5]}, "seebeck_mass_in_electron_masses": {"300 K": [1.4, 1.5, 1.6, 2.2], "600 K": [1.8, 1.8, 1.9, 2.0], "900 K": [1.9, 1.9, 1.9, 1.8]}, "highest_power_factor_over_relaxation_time_1e10_W_per_m_K2_s": {"300 K": 12, "600 K": 29, "900 K": 38}, "doping_at_that_power_factor_per_cm3": {"300 K": 5e+20, "600 K": 5e+20, "900 K": 6e+20}, "seebeck_coefficient_at_that_power_factor_microvolt_per_K": {"300 K": -92, "600 K": -150, "900 K": -176}, "with_a_coefficient_of_at_least_100_microvolt_per_K": {"highest_power_factor_over_relaxation_time_1e10_W_per_m_K2_s": {"300 K": 12}, "doping_at_that_power_factor_per_cm3": {"300 K": 4e+20}, "seebeck_coefficient_at_that_power_factor_microvolt_per_K": {"300 K": -100}}, "gap_of_these_bands_eV": 5.95}, "ground_state": {"method": "r²SCAN", "program": "dft", "energy_above_hull_meV_per_atom": 104, "magnetic_order": "none"}, "notes_on_the_results": {"notes": ["The bands are r²SCAN's, corrected by a fit to HSE06's own levels at 36 k-points. Near the edges the fit misses a point that is left out of it by about 6 meV, on average.", "The bands have a gap of 5.95 eV, against a gap of 5.07 eV in r²SCAN with spin–orbit coupling.", "Within 0.3 eV of their bottom, the conduction bands have minima at the zone-boundary point k = (0, 0.5, 0.5) (one valley, shared by 2 bands) and at a point near k = (0, 0, 0.29) (2 valleys, 0.10 eV higher). Here k is in the reciprocal axes of the conventional cell. Valleys with a barrier of under 15 meV between them count as one. Where two bands cross, the interpolation can make the crossing look like a valley.", "The sums count the calculated bands' states within 1.2 eV of the band edges, with BoltzTraP2's limit on the Fermi function's argument (fd._FD_XMAX) set to 60. For the second set, our script finds the mean squared velocity at each energy in bins of 0.005 meV, on up to eight randomly shifted k-meshes.", "BoltzTraP2 interpolated the bands from 320 k-points that symmetry leaves distinct, and misses further points near the edges by about 1 meV. The crystal's lattice planes lie up to 9.3 Å apart, so each k-point near a band edge was put on a line of 12 across the zone, at right angles to those planes. As a check, the sums were repeated with lines of half as many, and with a Fourier series that is smoother from one line to the next, each time with other random shifts. That changes the given tables of Seebeck coefficients and conductivities by 3% or less, with a coefficient's size taken as at least 86 μV/K and at most 500.", "The highest power factor is sought among the dopings of 10¹⁷ to 10²¹ per cm³ that give the coefficient the carriers' own sign, and leave the Fermi level within 0.5 eV of the gap. At 300 K its coefficient is under 100 μV/K in size, so the carriers' own conduction of heat would leave a poor thermoelectric.", "The remaining notes are on the crystal's structure and ground state.", "Learned potentials relaxed some other structures of this formula and put them higher, and DFT didn't calculate them, so one may still be lower."]}, "run_times": {"this_property": ["r²SCAN+SOC single point with band energies, 6 runs (24 atoms, 24 k-points): from 18 s (bands at 8 k-points) to 78 s (bands at 56 k-points) on 16 vCPUs (Intel Xeon), summing to 4.2 min.", "Gaussian-process model of a hybrid's correction to the bands, 3 runs: 1 to 2 s each on 4 vCPUs (AMD EPYC), summing to 5 s.", "HSE06+SOC single point with band energies, 3 runs (24 atoms, 12 k-points, light settings): from 2.2 min (bands at 9 k-points) to 2.6 min (bands at 12 k-points) on 32 vCPUs (Intel Xeon), summing to 7.3 min.", "r²SCAN+SOC single point with band energies, 3 runs (24 atoms, 24 k-points, bands at 68 k-points): 59 to 88 s each on 16 vCPUs (Intel Xeon), summing to 3.7 min.", "BoltzTraP2, band interpolation and Boltzmann transport, 3 runs (24 atoms, 17 bands): from 26 s (179 irreducible k-points) to 31 s (320 irreducible k-points) on 4 vCPUs (AMD EPYC), summing to 86 s.", "BoltzTraP2, band interpolation and search for valleys (24 atoms, 17 bands, 122 irreducible k-points): 4 s on 4 vCPUs (AMD EPYC).", "Together these used 6.1 vCPU-hours."]}}